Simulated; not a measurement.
{"material": "amorphous Hf₂Sc₂O₇ on monolayer WSe₂", "family": "amorphous insulators on monolayer channels", "design": {"channel": "WSe2", "host": "Hf", "guest": "Sc", "share": 0.5, "nitrogen": 0}, "what": "band alignment of amorphous Hf₂Sc₂O₇ and monolayer WSe₂, as the mean of 16 stacks", "method": "A stack is periodic, with one perfect trigonal prismatic sheet of 12 formula units between the two faces of a film of the insulator. The film was melted and quenched alone by the learned potential PET-MAD, with every mass set to 25 u, and four hydrogens on each face, which extra anions balance (two H₂O in an oxide). Restraints kept it within 21 Å, the anions apart, and each hydrogen on an anion near its face. That potential, with D3's dispersion, laid the sheet on the film and set the stack's height. Then r²SCAN+rVV10 relaxed its atoms for up to about eight steps at Γ, and r²SCAN at one other k-point lined up the sheet and the film's middle by the potentials at their atoms. The insulator's edges are medians over 6 cells of the glass alone, which PET-MAD quenched and r²SCAN relaxed. They are from PBE0 with 1/ε∞ of exact exchange, in one snapshot of PET-MAD's zero-point and 300 K vibrations. The sheet is cut from the 2H crystal, as r²SCAN+rVV10 relaxes that. Its edges are the free sheet's in HSE06, each moved as spin–orbit coupling moves r²SCAN's. The code is our DFT code, but for the crystal, the spin–orbit shifts and the glass's ε∞, which are VASP's. The optical permittivity is from r²SCAN in VASP.", "check_against_measurements": {"summary": "This method failed its check, against 20 barriers for holes by photoemission on MoS₂ and WS₂ of one or more layers. A change of insulator was 1.31 eV off (root mean square), where 0.5 was allowed and predicting no change gives 1.28. The values were 1.0 eV off, and the worst, one each of TiO₂ and ZnO, 2.5 eV. Three changes of channel on silica were 0.95 eV off, against 0.57. Six conduction edges by internal photoemission were from 0.4 eV too low to 1.4 eV too high. These figures are from before hydrogen was tethered to the anions in the melt. The channel's gap, which the barrier for electrons subtracts, is unchecked, as are the density, the permittivity and the bonds.", "properties": {}}, "caveats": ["The barriers rest on the dipoles of the film's faces, which the potential and the assumed amount of hydrogen set, and the standard errors leave that out. The potential feels no long-range field, and nothing keeps a film unpolarised. So a stack's barriers are for the film's middle, between faces whose own can differ by 2 eV. An insulator that is grown on a sheet may meet it quite differently, and its screening of the sheet's gap isn't included.", "A stack has a gap if r²SCAN gives it over 0.3 eV at its one k-point. The others are averaged in, and the mean is unsound if they are the majority.", "By our own rule, a cell is partly crystallised if its cations' strongest Bragg peak is over half a perfect crystal's. Glassy ones have 0.15 to 0.4 of it, and some lie between.", "The hybrid's gaps of these glasses can miss those of real films by about 2 eV either way. Silica's is 9.9 eV against a measured 8.9 (Afanas'ev and Stesmans, 2000).", "The quick quench leaves defects in some films, such as molecules of water, or silicon with under four anions."], "percent_of_stacks_with_a_gap": 100.0, "channel_gap_ev": 1.763, "values": {"electron_barrier_ev": 2.032, "hole_barrier_ev": 2.284, "insulator_gap_ev": 6.078, "density_g_cm3": 6.481, "optical_permittivity": 4.061}, "standard_errors_of_sampling": {"electron_barrier_ev": 0.101, "hole_barrier_ev": 0.096, "insulator_gap_ev": 0.112, "density_g_cm3": 0.077, "optical_permittivity": 0.044}, "standard_deviation_between_stacks_ev": 0.319, "with_the_glass_edges_from": {"r2scan": {"electron_barrier_ev": 1.313, "hole_barrier_ev": 1.416}, "hse06": {"electron_barrier_ev": 1.774, "hole_barrier_ev": 2.105}, "dielectric_dependent_pbe0_at_rest": {"electron_barrier_ev": 2.115, "hole_barrier_ev": 2.448}}, "partly_crystallised_but_counted_with_the_rest": {"stacks": "0 of 16", "cells_of_the_glass": "0 of 6"}, "estimate_for_four_sheets": {"how": "No such stack was calculated. Four free sheets' edges are placed by the potentials at their outermost sheet's atoms, in the monolayer's line-up. They are from a 6×6 k-mesh, which can widen the gap by about 0.1 eV.", "electron_barrier_ev": 2.148, "hole_barrier_ev": 2.341, "channel_gap_ev": 1.59}, "definitions": "The barrier for holes is the channel's valence edge less the insulator's, and that for electrons is the insulator's conduction edge less the channel's. By our own rule, the glass's valence edge passes over one filled level for every 20 anions, which in oxides usually puts it 0.2 to 0.7 eV under the highest, and with nitrogen can put it further. Its conduction edge passes over up to as many empty levels that are spread over fewer than ten atoms.", "run_times": ["r²SCAN and HSE06 on the channel in our DFT code, 2 runs (3 to 12 atoms): 24 to 45 s each on 16 vCPUs (AMD EPYC, Intel Xeon).", "melt, quench and vibrations of the glass with PET-MAD, 6 runs (99 atoms): 1,914 to 2,050 s each on 4 vCPUs (AMD EPYC).", "r²SCAN relaxation of the glass in our DFT code, 6 runs (99 atoms): 105 to 473 s each on 16 vCPUs (AMD EPYC, Intel Xeon).", "levels of the glass in our DFT code, once with HSE06 and twice with dielectric-dependent PBE0, 6 runs (99 atoms): 345 to 867 s each on 16 vCPUs (AMD EPYC, Intel Xeon).", "melt and quench of the film with PET-MAD, 16 runs (133 atoms): 2,034 to 2,488 s each on 4 vCPUs (AMD EPYC).", "relaxation of the sheet on the film with PET-MAD and D3, 16 runs (169 atoms): 428 to 717 s each on 4 vCPUs (AMD EPYC).", "r²SCAN+rVV10 relaxation of the stack in our DFT code, 16 runs (169 atoms): 106 to 193 s each on 16 vCPUs (AMD EPYC)."]}